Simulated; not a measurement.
{"formula": "Ba2Ti2F11", "space_group": "P3_221", "property": "band gap and magnetic moments under pressure", "method": {"name": "r²SCAN+U (U = 1.4 eV on Ti), from cells of slightly less and more volume with the shape and atoms relaxed, at 0 K", "program": "dft", "known_error": "In our tests of r²SCAN on nine mostly stiff crystals without moments, the gap's dE/d ln V was on average 1.0 eV from the measured one and its dE/dP 7 meV per GPa, though a soft crystal's error per GPa can be many times that, and those tests say nothing of a magnet's slopes."}, "notes": ["The remaining notes are on the crystal's structure and ground state.", "In our tests on five chlorides and bromides, the gap in r²SCAN with a U was up to 1.5 eV too narrow. We have tested no fluoride, whose gap may be several eV too narrow.", "r²SCAN+U can choose the wrong magnetic order, or give one to a crystal that really has none.", "A U can give moments to a compound with one d electron that really has none, as it does the metal SrVO₃, and VO₂, whose ions really pair."], "caution": "Some of these results are doubtful; see the notes after them.", "values": {"gap_slope_with_pressure_meV_per_GPa": -7.9, "gap_slope_with_log_volume_eV": 0.38, "least_direct_gap_slope_with_log_volume_eV": 0.38, "log_moment_slope_with_log_volume": 0.06, "hydrostatic_bulk_modulus_GPa": 47.5}, "structure": {"cell": {"a": 7.178, "c": 14.833}, "sites": [["Ba", "3a", 0.1929, 0, "2/3"], ["Ba", "3b", 0.4561, 0, "1/6"], ["Ti", "6c", 0.1713, 0.3926, 0.0971], ["F", "3a", 0.7636, 0, "2/3"], ["F", "6c", 0.0129, 0.781, 0.1551], ["F", "6c", 0.0522, 0.494, 0.011], ["F", "6c", 0.1234, 0.2736, 0.5652], ["F", "6c", 0.1674, 0.5303, 0.2041], ["F", "6c", 0.2294, 0.5674, 0.407]], "relaxed_in": "r²SCAN+U (U = 1.4 eV on Ti)", "starting_structure": "a calculated one from the Alexandria database"}, "ground_state": {"method": "r²SCAN+U", "program": "dft", "energy_above_hull_meV_per_atom": 61, "band_gap_eV": 0.23, "magnetic_order": "ferromagnetic", "kind_of_order_is_decided_in_this_method": false}, "notes_on_the_results": {"notes": ["With 1% less and more volume (steps of 0.01 in ln V), and the shape and atoms relaxed, in the same magnetic order, the pressure changes by +0.50 and −0.45 GPa, which is a bulk modulus of 47.5 GPa. Each 1% of volume changes a by 0.34% and c by 0.32%.", "The r²SCAN+U gap changes by −3 meV when squeezed and by +4 meV when stretched, so dE/d ln V is 0.38 eV and dE/dP is −7.9 meV per GPa.", "The gap stays direct, so the least direct gap has nearly the same slope.", "The integral of the spin density's size, which is 0.08 μB per atom, changes by −0.07% when squeezed and by +0.06% when stretched, so d ln m/d ln V is 0.06. The net moment doesn't change.", "Its elastic constants didn't settle whether the structure is mechanically stable, and these results are for it with its symmetry kept.", "A slope of under 1 eV in the volume is within the method's error, so even its sign is unsure.", "The remaining notes are on the crystal's structure and ground state.", "The magnetic order is undecided, since the lowest states are too close to rank with confidence."]}, "run_times": {"this_property": ["r²SCAN+U relaxation in a fixed cell, 5 runs (45 atoms, 81 k-points, spin-polarised): from 82 s (1 step) to 3.8 min (5 steps) on 16 vCPUs (Intel Xeon), summing to 10 min.", "r²SCAN+U single point with band energies, 3 runs (45 atoms, 81 k-points, bands at 53 k-points, spin-polarised): 1.9 to 3.0 min each on 16 vCPUs, summing to 7.3 min.", "Together these used 4.7 vCPU-hours."]}}